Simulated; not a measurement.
{"formula": "EuFeOSe", "space_group": "Cmc2_1", "property": "refractive index and optical absorption", "method": {"name": "r²SCAN by independent particles, moved to HSE06's gap, without excitons, local fields, phonons or spin–orbit coupling", "program": "dft", "known_error": "We have no test on magnets, and in our tests on 54 other crystals with direct gaps over 1.2 eV, it missed the refractive index measured below the gap by 3% on average."}, "notes": ["HSE06 can hold up moments and open a false gap in a compound that is really a metal, as many with one d electron or a mixed valence are.", "The onsets share the error of HSE06's gap. In our tests on three rock-salt chalcogenides of divalent europium, HSE06's gap was 1 to 1.5 eV narrower than the measured one, and we have no test on its other compounds.", "The remaining notes are on the crystal's structure and ground state.", "r²SCAN can make the volume of a compound of divalent Eu 5% too small.", "r²SCAN puts europium's filled 4f states too high, so the real gap may be much wider than r²SCAN's.", "r²SCAN can choose the wrong magnetic order, or give one to a crystal that really has none.", "r²SCAN puts the magnetic metals Cr, Fe and Co too low in energy beside many of their compounds, so this crystal's energy above the hull may be too high."], "caution": "Some of these results are doubtful; see the notes after them.", "values": {"refractive_index_at_long_wavelengths": 2.7, "electronic_permittivity": 7.3, "refractive_index_at_589_nm": 3.63, "refractive_index_at_589_nm_by_polarisation": {"along a": 3.98, "along b": 3.49, "along c": 3.46}, "birefringence_at_long_wavelengths": 0.286, "birefringence_at_589_nm": 0.517, "abbe_number": null, "onset_of_direct_absorption_at_1_per_μm_eV": 1.78, "onset_above_band_gap_eV": 0.04, "onset_of_direct_absorption_at_10_per_μm_eV": 1.85, "direct_absorption_at_589_nm_per_μm": 30, "efficiency_of_an_ideal_solar_cell_0.5_μm_thick_by_direct_absorption_percent": 26.7}, "structure": {"cell": {"a": 4.06, "b": 13.056, "c": 6.047}, "sites": [["Eu", "4a", 0, 0.1616, 0], ["Fe", "4a", 0, 0.4489, 0.1239], ["O", "4a", 0, 0.4334, 0.4377], ["Se", "4a", 0, 0.1554, 0.4996]], "relaxed_in": "r²SCAN", "starting_structure": "a calculated one from the Open Quantum Materials Database"}, "ground_state": {"method": "r²SCAN", "program": "dft", "energy_above_hull_meV_per_atom": 58, "magnetic_order": "antiferromagnetic"}, "notes_on_the_results": {"notes": ["Every transition is moved up by 1.43 eV, which makes the least direct gap 1.78 eV, as in HSE06. The band gap in HSE06 is 1.74 eV, and without phonons nothing is absorbed between the two.", "The transition across r²SCAN's least direct gap is weak: its Kane energy 2|p|²/m is 0.04 eV, as a mean over polarisations (0.06 along a, 0.01 along b and 0.04 along c). Several states lie at each end, and the Kane energy is summed over those at one end. No transition at that point up to 3.0 eV higher has a mean Kane energy of 1 eV. But absorption is strong just above that gap, so the transition across the least direct gap doesn't describe the edge.", "The polarisations' onsets lie close together: their spread, from where one reaches 1 per μm to where all do, is 0.01 eV.", "Up to 9 eV, the mean ε₂, smoothed by 0.1 eV, has peaks of 9.6 at 2.2 eV and 6.3 at 6.0 eV.", "Light of 589 nm lies above the direct gap, so the index there is the real part of a complex one, which we haven't tested and which can change fast with the wavelength. The mean index doesn't rise from 656 nm to 486, where it is 3.76 and 2.26, so it has no Abbe number.", "Sunlight (AM1.5G) offers 21.4 mA/cm² above the band gap of 1.74 eV, of which a film 500 nm thick on a mirror, with no reflection at its front, absorbs 20.1. With only the radiative loss of a perfect absorber with that gap, a film's efficiency would be 26.7%. That is as uncertain as the absorption near the edge.", "The shift exceeds the gap that it corrects, so the strength of the absorption near the edge is uncertain. Where that absorption is strong, the index is uncertain too, even at long wavelengths. In a magnet one shift for all transitions is crude, and those within an ion's own shell, which colour many such crystals, are missing. r²SCAN misplaces the f levels of Eu, so the transitions from or to them are unreliable.", "The remaining notes are on the crystal's structure and ground state.", "Another structure of this formula, one built by analogy with a form of EuCuOSe, in space group P4/nmm, lies 7 meV per atom below the crystal."]}, "run_times": {"this_property": ["HSE06 single point with band energies (16 atoms, 30 k-points, bands at 8 k-points, spin-polarised): 1.9 min on 16 vCPUs (Intel Xeon).", "r²SCAN single point with independent-particle optics (16 atoms, 120 k-points, 30-point k-mesh for the optics, 240 bands, k·p interpolation between the k-points, spin-polarised): 2.3 min on 16 vCPUs (Intel Xeon).", "r²SCAN single point with independent-particle optics (16 atoms, 120 k-points, 1 k-point for the optics, 88 empty bands, spin-polarised): 2.5 min on 16 vCPUs (Intel Xeon).", "Together these used 1.8 vCPU-hours."]}}